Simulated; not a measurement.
{"formula": "CaLa2Ni6Pt3", "space_group": "R-3m", "property": "magnetic ground state among collinear orders", "method": {"name": "r²SCAN", "program": "dft", "known_error": "On metals of V to Ni other than oxides and halides in our tests, it told rightly whether a magnet has a net moment or is an antiferromagnet in 82 of 96, made strong magnets' net moments 14% too large on average, and gave moments to 13 of 22 that have no magnetic order. Its competing phases and elements may have used any of our builds. Put on one zero, their energies agreed within 0.13 meV per atom in nine of ten, but about one magnetic run in fifty ended in another state."}, "notes": ["The moments are spins alone, and a site's is that within a sphere whose radius is about 0.4 of its atom's shortest bond.", "A label such as Pt2 counts that element's sites, in the structure's order.", "The values with spin–orbit coupling rest on a further run, with no atom moved and the spins started along c. All the others leave it out.", "Moments that are too large can reverse the polarisation's sign, as they do in iron.", "In our tests r²SCAN made most magnetic metals' net moments too large, a few by over half. A weak moment can be several times too large, and even a large one may not be real."], "caution": "Some of these results are doubtful; see the notes after them.", "structure": {"cell": {"a": 5.116, "c": 25.773}, "sites": [["Ca", "3a", 0, 0, 0], ["La", "6c", 0, 0, 0.1345], ["Ni", "18h", 0.1655, 0.8345, 0.2523], ["Pt", "3b", 0, 0, 0.5], ["Pt", "6c", 0, 0, 0.3321]], "relaxed_in": "r²SCAN", "starting_structure": "a calculated one from the Open Quantum Materials Database"}, "values": {"magnetic_order": "ferromagnetic", "kind_of_order_is_decided_in_this_method": false, "net_moment_μB_per_formula_unit": 1.81, "magnetisation_T": 0.11, "site_moments_μB": {"La": -0.06, "Ni": 0.34, "Pt2": 0.14}, "spin_polarisation_at_fermi_level_percent": -40, "with_spin_orbit": {"sizes_of_spin_moments_μB": {"Ni": 0.33}, "net_spin_moment_μB_per_formula_unit": 1.81}, "without_it_on_the_same_k_points": {"sizes_of_spin_moments_μB": {"Ni": 0.33}, "net_spin_moment_μB_per_formula_unit": 1.8}, "list_of_orders": [{"order": "parallel spins", "energy_meV_per_magnetic_atom": 0}, {"order": "spins opposed in none of the Ni–Ni pairs at 2.58 Å, none at 4.18 Å, all at 4.66 Å and none at 5.12 Å", "energy_meV_per_magnetic_atom": 3.5}, {"order": "spins opposed in none of the Ni–Ni pairs at 4.18 Å and 2/3 at 5.12 Å (0.3 μB on only 1/3 of the Ni)", "energy_meV_per_magnetic_atom": 14.8}, {"order": "spins opposed in none of the Ni–Ni pairs at 2.58 Å, all at 4.18 Å, none at 4.66 Å and none at 5.12 Å", "energy_meV_per_magnetic_atom": 16.0}]}, "ground_state": {"method": "r²SCAN", "program": "dft", "energy_above_hull_meV_per_atom": 120}, "notes_on_the_results": {"notes": ["By their coarse meshes of k-points, the list's energies can be several meV off.", "The polarisation is averaged over about 0.1 eV, and is negative since it favours the minority spin.", "The magnetic order is undecided, since the lowest states are too close to rank with confidence. One of them has opposed spins and no net moment, and the values are for another. DFT often gives a metal weak moments that the real one lacks, so this one's may not be real.", "This is the lowest state found from 14 collinear starts. The list's distances and energies, per Ni, are from rougher runs with fewer k-points, on the structure relaxed from parallel spins. With the full k-points, and relaxed only where that promised a gain, the best other state lies 3.1 meV per Ni higher. The list leaves out further states, from +17.2 up."]}}